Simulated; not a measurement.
{"formula": "Si2Se3S", "space_group": "Cm", "property": "point defect", "of": {"defect": "interstitial H"}, "method": {"name": "DD-RSH-CAM supercell at one k-point, with the atoms held where r²SCAN+rVV10 left them after a search in PBEsol, and corrected for its size", "program": "VASP 6.6.1, with our DFT code for the band gap and the permittivities, and pydefect 0.10.1 for the correction", "known_error": "Hydrogen's levels were 0.13 eV from measured ones on average in eight semiconductors."}, "notes": ["Charges from +1 to −1 were calculated, in a supercell of 48 atoms whose images lie 11.5 Å apart. There, at one mean-value k-point, away from Γ, VASP relaxed ten defect structures with PBEsol, and then, with r²SCAN+rVV10, the best at each charge that the defect held. A relaxation stops, often at its first step in the second functional, once it is predicted to gain under 4 meV more in the first or 8 meV in the second, and that gain is counted. One that runs out of steps may have up to 50 meV left. The size correction (after Kumagai and Oba) uses a static permittivity of 4.0 to 8.8 by axis.", "VASP then ran DD-RSH-CAM on four of the defect's structures and on the perfect cell, with the atoms held. Those are the states that were stable in r²SCAN or might become so, and the hybrid hasn't tested any other charge. The valence-band top is the perfect cell's highest level, moved by r²SCAN's step from its k-point to the true top, and the gap of 3.7 eV is DD-RSH-CAM's by our DFT code. DD-RSH-CAM's share of exact exchange falls from 100% at short range to 22% at long range, which is the inverse of the crystal's electronic permittivity, and is half way between at 0.4 Å.", "Only its likeliest places were calculated, so a lower one may have been missed. Only the nearest neighbours are listed, so longer bonds may be left out.", "The remaining notes are on the crystal's structure and ground state.", "The gap in r²SCAN+rVV10 is typically 20 to 30% too narrow, by our tests."], "structure": {"cell": {"a": 11.293, "b": 5.759, "c": 5.856, "beta": 121.02}, "sites": [["Si", "4b", 0, 0.2467, 0], ["Se", "2a", 0.1249, 0, 0.3472], ["Se", "2a", 0.3727, 0, 0.0863], ["Se", "2a", 0.6225, 0, 0.9012], ["S", "2a", 0.8865, 0, 0.6876]], "relaxed_in": "r²SCAN+rVV10", "starting_structure": "a calculated one from the Open Quantum Materials Database"}, "values": {"host_band_gap_eV": 3.66, "stable_charges": [1, -1], "transition_levels": [{"charges": "+1/-1", "above_valence_band_eV": 2.3, "below_conduction_band_eV": 1.36}]}, "ground_state": {"method": "r²SCAN+rVV10", "program": "our DFT code", "energy_above_hull_meV_per_atom": 17, "magnetic_order": "none"}, "notes_on_the_results": {"notes": ["As the Fermi level rises through the gap, the defect's charge goes from +1 to −1. (+1/−1) lies 2.30 eV above the valence-band top and 1.36 eV below the conduction-band bottom. It takes more than one electron at once (negative U), and there the charge 0 lies 0.39 eV higher.", "Counting from the valence-band top, the study from r²SCAN+rVV10's energies, in HSE06's gap of 2.9 eV, has (+1/−1) at 1.71 eV. That puts (+1/−1) 1.18 eV below HSE06's conduction-band bottom.", "At a charge of +1, it has 1 S at 1.39 Å. At a charge of −1, it has 1 Si at 1.49 Å."]}, "run_times": {"this_property": ["Our DFT code, r²SCAN DFPT permittivity and Born charges with their ground state (6 atoms, 120 k-points, further k-points of its own for the field's response): 11 s on 16 vCPUs (AMD EPYC).", "Our DFT code, RPA@r²SCAN dielectric matrix at one q-point with its ground state (6 atoms, 4 k-points, 681 empty bands, 150 eV screening cutoff): 10 s on 16 vCPUs (AMD EPYC).", "Our DFT code, DD-RSH-CAM single point (6 atoms, 60 k-points): 57 s on 16 vCPUs (AMD EPYC).", "Our DFT code, DD-RSH-CAM's screened stand-in single point with band energies (6 atoms, 60 k-points, bands at 3 k-points): 72 s on 16 vCPUs (AMD EPYC).", "Our DFT code, r²SCAN single point, 2 runs (6 atoms): 9 s (60 k-points) and 13 s (245 k-points) on 4 vCPUs (AMD EPYC).", "Our DFT code, r²SCAN single point with band energies, 3 runs (6 atoms): from 8 s (60 k-points, bands at 15 k-points) to 16 s (60 k-points, bands at 118 k-points) on 4 vCPUs (AMD EPYC), summing to 36 s.", "Our DFT code, HSE06 single point with band energies (6 atoms, 60 k-points, bands at 3 k-points): 42 s on 16 vCPUs (AMD EPYC).", "Our DFT code, r²SCAN DFPT Γ-point phonons, permittivity and Born charges with their ground state (6 atoms, 120 k-points, further k-points of its own for the field's response): 22 s on 16 vCPUs (AMD EPYC).", "pydefect, finite-size charge corrections, 17 runs: 2 to 3 s each on 4 vCPUs (AMD EPYC), summing to 35 s.", "Its runs, timed or not, include those on the perfect crystal, and the semilocal search for the defect's structures."]}}